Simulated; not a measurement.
{"formula": "TlZnAsSe3", "space_group": "P2_1/m", "property": "relaxed structure and formation energy", "method": {"name": "r²SCAN+rVV10", "program": "our DFT code"}, "notes": ["The values with spin–orbit coupling rest on a further run, with no atom moved. All the others leave it out. In our tests on six compounds, our DFT code and VASP differed by 0.01 eV per atom on average in the coupling's effect on the formation energy.", "The hull is built from a list of measured and predicted phases of these elements, in the same method. Most of those were relaxed by a learned potential and then loosely by DFT, which in a few left the potential's cell as it was.", "Without spin–orbit coupling, which lowers free atoms of Tl, Pb, Bi and Po, the cohesive energy is too high.", "A label such as Se1 counts that element's sites, in the structure's order.", "Our list of phases has no other structure of this formula, so none was compared.", "Without spin–orbit coupling, a narrow gap in r²SCAN+rVV10 of a compound of Sb, Te, Hg or Tl can be too wide as well as too narrow."], "values": {"formation_energy_eV_per_atom": -0.415, "energy_above_hull_meV_per_atom": 51, "cohesive_energy_eV_per_atom": 2.95, "band_gap_eV": 1.14, "gap_is_direct": false, "least_direct_gap_eV": 1.16, "density_g_per_cm3": 6.25, "volume_Å3_per_atom": 25.74, "magnetic_order": "none", "formation_energy_with_spin_orbit_eV_per_atom": -0.39, "band_gap_with_spin_orbit_eV": 1.07, "least_direct_gap_with_spin_orbit_eV": 1.08, "dimensions_of_bonding": 3, "is_polar": false, "nearest_neighbours_Å": {"As–Se": 2.43, "Zn–Se": 2.46, "Tl–Se": 3.22}, "neighbours": {"Tl": "7 Se at 3.22 to 3.37 Å", "Zn": "4 Se (1 at 2.46, 2 at 2.47 and 1 at 2.54 Å) and 2 Zn at 2.96 Å [ZnSe₄ tetrahedron]", "As": "5 Se (1 at 2.43, 2 at 2.68 and 2 at 2.80 Å) [AsSe₅ square pyramid]", "Se1": "1 Zn at 2.46 Å, 2 As at 2.68 Å and 3 Tl (2 at 3.33 and 1 at 3.34 Å)", "Se2": "3 As (1 at 2.43 and 2 at 2.80 Å) and 2 Tl at 3.22 Å", "Se3": "3 Zn (2 at 2.47 and 1 at 2.54 Å) and 2 Tl at 3.37 Å"}, "shortest_distances_of_other_pairs_Å": {"Tl–Zn": 3.76, "Tl–Tl": 3.97}, "lowest_mixture_of_other_formulas": [{"formula": "TlAsSe2", "space_group": "P2_1/c", "share_of_atoms": 0.667, "formation_energy_eV_per_atom": -0.285, "structure_is_by_analogy": true}, {"formula": "ZnSe", "space_group": "F-43m", "share_of_atoms": 0.333, "formation_energy_eV_per_atom": -0.828, "structure_is_from": "the Materials Project"}], "energy_above_that_mixture_meV_per_atom": 51}, "structure": {"cell": {"a": 8.572, "b": 3.967, "c": 9.494, "beta": 106.92}, "sites": [["Tl", "2e", 0.2058, 0.25, 0.2444], ["Zn", "2e", 0.0871, 0.25, 0.6109], ["As", "2e", 0.6697, 0.25, 0.1147], ["Se", "2e", 0.1182, 0.25, 0.8773], ["Se", "2e", 0.5459, 0.25, 0.8498], ["Se", "2e", 0.7875, 0.25, 0.4665]], "relaxed_in": "r²SCAN+rVV10", "before_relaxation": {"source": "a calculated one from the Alexandria database", "space_group": "P2_1/m", "cell": {"a": 8.846, "b": 4.012, "c": 9.667, "beta": 106.94}, "sites": [["Tl", "2e", 0.1962, 0.25, 0.2355], ["Zn", "2e", 0.0878, 0.25, 0.6073], ["As", "2e", 0.6642, 0.25, 0.1201], ["Se", "2e", 0.1274, 0.25, 0.8733], ["Se", "2e", 0.549, 0.25, 0.8551], ["Se", "2e", 0.7908, 0.25, 0.4718]]}}, "notes_on_the_results": {"notes": ["DFT reaches this structure both by itself and after a learned potential has taken the relaxation's first steps. No distortion of lower symmetry was looked for, except any that an order of spins or orbitals brings, so the crystal may be unstable against one.", "Through its 7 Se, Tl shares faces with 2 Tl, edges with 2 Tl, 3 Zn and 4 As, and corners with 3 Zn and 4 As. Through its 4 Se, Zn shares edges with 3 Tl and 2 Zn, and corners with 3 Tl, 2 Zn (Zn–Se–Zn 107°) and 2 As. Through its 5 Se, As shares edges with 4 Tl and 4 As, and corners with 4 Tl and 2 Zn.", "The formation energy is relative to hcp Tl, hcp Zn, grey As and trigonal Se.", "No moments survive from a start with parallel spins.", "The band gap is indirect, from a point near k = (0.15, 0.01, −0.27) to a point near k = (0.14, 0, −0.13). At their nearest, the two edges' k-points lie 0.10 Å⁻¹ apart. The least direct gap lies at a point near k = (0.16, 0, −0.2). Here k is in the reciprocal axes of the conventional cell."], "on_the_method": {"known_error": "On compounds with a large volume per atom in our tests, it missed measured formation enthalpies by 0.06 eV per atom and volumes by 1.7% on average. Its competing phases and elements may have used any of our builds. Put on one zero, their energies agreed within 0.13 meV per atom in nine of ten, but about one magnetic run in fifty ended in another state."}}, "run_times": {"relaxation_and_ground_state": ["The learned potential PET-MAD, first guess at the structure, which DFT may not use (12 atoms): 11 s on 4 vCPUs (Intel Xeon).", "Our DFT code, r²SCAN+rVV10 single point, 3 runs (12 atoms): from 12 s (24 k-points) to 37 s (30 k-points, spin-polarised) on 4 vCPUs (Intel Xeon), summing to 80 s.", "Our DFT code, r²SCAN+rVV10 relaxation, 4 runs (12 atoms): from 9 s (120 k-points, 5 steps) to 32 s (36 k-points, 8 steps) on 16 vCPUs, summing to 70 s.", "Our DFT code, r²SCAN+rVV10 single point with band energies, 4 runs (12 atoms, 36 k-points): from 11 s (bands at 39 k-points) to 18 s (bands at 35 k-points) on 16 vCPUs (Intel Xeon), summing to 54 s.", "Our DFT code, r²SCAN+rVV10+SOC single point with band energies (12 atoms, 24 k-points, bands at 16 k-points): 7 s on 16 vCPUs (AMD EPYC).", "Together these used 41 vCPU-minutes."]}}